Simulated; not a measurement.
{"formula": "TiMoAs2", "space_group": "Pmc2_1", "property": "relaxed structure and formation energy", "method": {"name": "r²SCAN", "program": "dft", "known_error": "On compounds other than oxides and halides in our tests, it missed measured formation enthalpies by 0.06 eV per atom and volumes by 1.6% on average. Its competing phases and elements may have used any of our builds. Put on one zero, their energies agreed within 0.13 meV per atom in nine of ten, but about one magnetic run in fifty ended in another state."}, "notes": ["A learned potential took the relaxation's first steps, and DFT finished it. No distortion of lower symmetry was looked for, except any that an order of spins or orbitals brings, so the crystal may be unstable against one.", "The hull is built from a list of measured and predicted phases of these elements, in the same method. Most of those were relaxed by a learned potential and then loosely by DFT, which in a few left the potential's cell as it was.", "In our tests the cohesive energies of 22 transition metals missed by 0.4 eV per atom on average, and a compound carries its elements' errors in proportion.", "The states at the Fermi level are averaged over about 0.1 eV.", "A label such as As1 counts that element's sites, in the structure's order.", "The formation energy is relative to ω-Ti (lower in r²SCAN than its usual form), bcc Mo and black As (not its usual form).", "The relaxed crystal is itself among the listed phases, one from the Materials Project."], "caution": "Some of these results are doubtful; see the notes after them.", "structure": {"cell": {"a": 3.424, "b": 6.401, "c": 6.098}, "sites": [["Ti", "2a", 0, 0.0646, 0], ["Mo", "2b", 0.5, 0.439, 0.0121], ["As", "2a", 0, 0.3267, 0.3034], ["As", "2b", 0.5, 0.18, 0.7012]], "relaxed_in": "r²SCAN", "before_relaxation": {"source": "a calculated one from the Materials Project", "space_group": "Pmc2_1", "cell": {"a": 3.42, "b": 6.447, "c": 6.112}, "sites": [["Ti", "2a", 0, 0.0648, 0], ["Mo", "2b", 0.5, 0.4392, 0.0124], ["As", "2a", 0, 0.3252, 0.3051], ["As", "2b", 0.5, 0.1804, 0.7006]]}}, "values": {"formation_energy_eV_per_atom": -0.66, "energy_above_hull_meV_per_atom": 25, "cohesive_energy_eV_per_atom": 4.67, "band_gap_eV": 0.0, "states_at_fermi_level_per_eV_per_atom": 0.36, "unenhanced_sommerfeld_coefficient_mJ_per_K2_per_mol_of_atoms": 0.85, "density_g_per_cm3": 7.3, "volume_Å3_per_atom": 16.71, "magnetic_order": "none", "dimensions_of_bonding": 3, "is_polar": true, "nearest_neighbours_Å": {"Ti–As": 2.5, "Mo–As": 2.52}, "neighbours": {"Ti": "6 As at 2.50 to 2.78 Å, 2 Mo at 2.95 Å and 4 Ti (2 at 3.16 and 2 at 3.42 Å) [TiAs₆ octahedron, uneven bonds, angles 70 to 109°]", "Mo": "6 As at 2.52 to 2.70 Å, 2 Ti at 2.95 Å and 2 Mo at 3.15 Å [MoAs₆ octahedron, angles 72 to 110°]", "As1": "2 Ti at 2.50 and 2.78 Å and 4 Mo (2 at 2.57 and 2 at 2.61 Å)", "As2": "2 Mo at 2.52 and 2.70 Å and 4 Ti (2 at 2.61 and 2 at 2.62 Å)"}, "lowest_mixture_of_other_formulas": [{"formula": "TiAs", "space_group": "P6_3/mmc", "share_of_atoms": 0.5, "formation_energy_eV_per_atom": -1.06, "structure_is_from": "the Materials Project"}, {"formula": "Mo5As4", "space_group": "I4/m", "share_of_atoms": 0.321, "formation_energy_eV_per_atom": -0.315, "structure_is_from": "the Materials Project"}, {"formula": "Mo2As3", "space_group": "C2/m", "share_of_atoms": 0.179, "formation_energy_eV_per_atom": -0.299, "structure_is_from": "the Materials Project"}], "energy_above_that_mixture_meV_per_atom": 25}, "notes_on_the_results": {"notes": ["Through its 6 As, Ti shares faces with 2 Ti, edges with 2 Ti and 4 Mo, and corners with 4 Ti (Ti–As–Ti 126°) and 8 Mo. Through its 6 As, Mo shares faces with 2 Mo, edges with 4 Ti and 2 Mo, and corners with 8 Ti and 4 Mo (Mo–As–Mo 128°).", "Learned potentials relaxed some other structures of this formula and put them higher, and DFT didn't calculate them, so one may still be lower. The nearest is in space group P-3m1, and is estimated to lie about 50 meV per atom higher.", "No lower state came from starting with parallel or opposed spins."]}, "run_times": {"relaxation_and_ground_state": ["r²SCAN single point, 10 runs: from 11 s (8 atoms, 240 k-points, light settings) to 80 s (16 atoms, 112 k-points, spin-polarised, light settings) on 4 vCPUs, summing to 4.6 min.", "r²SCAN single point, 3 runs: from 8 s (8 atoms, 660 k-points) to 21 s (16 atoms, 120 k-points, spin-polarised, light settings) on 16 vCPUs (AMD EPYC), summing to 47 s.", "r²SCAN relaxation (8 atoms, 270 k-points, 6 steps): 20 s on 4 vCPUs (AMD EPYC).", "r²SCAN single point with band energies (8 atoms, 350 k-points, bands at 292 k-points): 26 s on 4 vCPUs (Intel Xeon 6975P-C).", "Together these used 34 vCPU-minutes."]}}